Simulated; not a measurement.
{"fragment": "Ta(C2H5)I4", "formula": "TaC2H5I4", "face": "Al₃Ta(110)", "about": "Part of a network of reactions for the thermal atomic layer deposition of Al3Ta on itself. The slab was cut from the crystal at rev-vdW-DF2's lattice (a = 3.846, c = 8.550 Å), and is 8.1 Å thick, with its lowest 57% of atoms held and Al outermost. In rev-vdW-DF2 it had the lowest surface energy of 23 endings of 9 low-index faces that aren't polar, each in its smallest cell, at chemical potentials midway between those of the film's equilibria with its two neighbouring solids. In rev-vdW-DF2's tests of this slab with Cl, CO and an adatom, a finer k-mesh than the energies' moved an energy of adsorption by up to 0.01 eV (0.7%), a wider cell (where the site was the same) by 0.01 eV (0.6%), and more held layers by 0.04 eV (2.3%), where the percentages are of those energies' mean size.", "method": "Plane-wave PAW DFT. rev-vdW-DF2 made the structures and vibrations, from starts that learned potentials proposed, and r²SCAN+rVV10, optB88-vdW and RPBE are single points on those structures. optB88-vdW is close kin to rev-vdW-DF2, so their agreement shows little, and RPBE has no dispersion, so it binds large fragments too weakly. A star marks what is adsorbed. Each fragment is alone in its cell on a clean face, where a film that grows is crowded and rough. Energies are electronic, with no zero-point energy unless they say so. The slab is Al66Ta18, with its lowest 48 atoms held, in a cell of 1.40 nm² by 27.5 Å, with a dipole correction. Its k-mesh is 2×2 shifted for structures and 3×3 for energies, which are extrapolated from a Gaussian smearing of 0.2 eV. Each energy had a search for lower electronic states. rev-vdW-DF2's also tested for a magnet, and the other methods have spin only where it found one. Free molecules and solids were relaxed in rev-vdW-DF2 too, in cells and meshes of their own, and each method has one cutoff for them and the slab. Atoms count as bonded within 1.22 times the sum of their covalent radii plus 0.1 Å, and hollows of different stacking aren't told apart. Wavenumbers are with the slab held still, so by the reduced mass the stretch of a bond to one of its atoms is too low, by up to about half where that atom is much the lighter.", "search": "The learned potential PET-MAD relaxed 112 starts, which were made by docking it at random sites. It then tried 96 changes to the lowest. Another learned potential relaxed 144 more starts. DFT relaxed 5 of the proposed structures.", "known_errors": ["Against 9 binding energies of H, O and small molecules on Ru, Rh and Ir, derived from measurements, the mean absolute error was 0.33 eV (29% of the mean size) in rev-vdW-DF2, 0.49 (43%) in r²SCAN+rVV10, 0.33 (29%) in optB88-vdW and 0.29 (25%) in RPBE. In rev-vdW-DF2, all of them were too strong. RPBE's error is mostly that of NH₃ and two alkanes, which it binds too weakly or not at all. In rev-vdW-DF2, 7 differences between them of over 0.2 eV (0.61 on average) were 25% off, and 100% had the right sign. So rev-vdW-DF2 missed our pass mark (0.2 eV and 25%, with differences under 50% off and 85% right in sign). Trends between faces are barely tested. No measured case had a halogen, a precursor or a large ligand, or was on Mo or a compound.", "In all 26 whole reactions that were checked against tabulated enthalpies (of metal halides, carbonyls and RuO₄), all four methods put the way from the gaseous precursor to the film too far uphill, by a mean 1.6 to 1.9 eV a molecule (47% to 57% of the mean size). Their spread doesn't show this error, and how it's shared among the steps is unknown.", "A random 75 early fragments were searched again, about three times as hard and from another seed. In rev-vdW-DF2 that found a state over 0.1 eV lower (3% of a mean formation energy) in 6 of them, by at most 0.8 eV. The larger ones among them had had about 50 to 65 starts on PET-MAD, where later ones have 112."], "first_starts_that_became_something_else_on_PET-MAD": {"Ta(C2H5)I3* + I*": 33, "Ta(C2H5)I2* + 2 I*": 5}, "formation_energy_eV": {"reaction": "Ta(solid) + 2 CH4(g) + 4 HI(g) → Ta(C2H5)I4* + 3.5 H2(g)", "rev-vdW-DF2": -3.59, "r²SCAN+rVV10": -3.66, "optB88-vdW": -3.84, "RPBE": -1.34, "range": "2.50 eV, 80% of their mean size (0.25 eV without RPBE)", "signs": "agree"}, "in_rev-vdW-DF2": {"bonded": "Ta to 4 Al and 1 Ta; C to 1 Al; I to 2 Al; I to 1 Al (×2)", "bonds_to_the_slab_Å": {"Ta1–Al(s)": [2.8, 2.89, 3.18, 3.28], "Ta1–Ta(s)": [2.86], "C2–Al(s)": [2.07], "I9–Al(s)": [2.81, 3.18], "I10–Al(s)": [2.78], "I11–Al(s)": [2.66]}, "own_bonds_Å": {"Ta1–C2": 2.47, "Ta1–H4": 2.15, "C2–C5": 1.54, "Ta1–I9": 2.95, "Ta1–I10": 2.9, "Ta1–I11": 2.97, "Ta1–I12": 3.22}, "bader_charge_e": -2.02, "bader_charges_e": {"Ta1": 0.9, "C2": -0.76, "C5": 0.01, "I9": -0.55, "I10": -0.55, "I11": -0.59, "I12": -0.49}, "work_function_eV": {"clean": 4.01, "with_it": 5.03}, "d_band_centre_of_the_bonded_atoms_when_clean_eV": 0.47, "largest_move_of_a_slab_atom_Å": 0.19, "poses_and_their_eV_above_it_on_the_structures_mesh": [["Ta to 4 Al and 1 Ta; C to 1 Al; I to 2 Al; I to 1 Al (×2)", 0.0], ["Ta to 4 Al and 1 Ta; C to 1 Al; I to 2 Al (×2); I to 1 Al", 0.0], ["Ta to 3 Al; I to 2 Al (×2); I to 1 Al (×2)", 0.11], ["Ta to 4 Al and 1 Ta; I to 2 Al (×3); I to 1 Al", 0.12], ["Ta to 3 Al; I to 1 Al (×2); I to 2 Al (×2)", 0.15]], "structure_Å": "Ta1 0.00 0.00 1.65; C2 0.90 -2.23 2.24; H3 0.22 -3.10 2.29; H4 0.43 -1.59 3.04; C5 2.27 -2.60 2.81; H6 2.25 -2.59 3.91; H7 3.07 -1.89 2.52; H8 2.58 -3.61 2.48; I9 2.61 1.09 2.48; I10 -2.51 -1.11 2.59; I11 -1.12 2.58 2.60; I12 0.17 0.04 4.86; Ta(s) -0.44 0.04 -1.17; Al(s) 0.96 -2.17 0.17; Al(s) -1.89 2.17 0.09; Al(s) -1.84 -2.06 0.07; Al(s) 0.91 2.23 0.05; Al(s) 3.65 2.14 0.10"}, "run_times": ["a search for a fragment's poses with the learned potential PET-MAD (96 atoms): 723 s on 16 vCPUs (AMD EPYC).", "relaxations with a learned potential, and not DFT (96 atoms): 35 s on one shared H100.", "rev-vdW-DF2 relaxation of a slab, 6 runs (84 to 96 atoms): 35 to 1,200 s each on 16 vCPUs (AMD EPYC, Intel Xeon).", "rev-vdW-DF2 single point on a slab, with a search for lower electronic states, 3 runs (84 to 96 atoms): 17 to 1,253 s each on 16 vCPUs (AMD EPYC, Intel Xeon).", "r²SCAN+rVV10 single point on a slab, with a search for lower electronic states, 2 runs (84 to 96 atoms): 101 to 220 s each on 16 vCPUs (AMD EPYC).", "optB88-vdW single point on a slab, with a search for lower electronic states, 2 runs (84 to 96 atoms): 38 to 131 s each on 16 vCPUs (AMD EPYC, Intel Xeon).", "RPBE single point on a slab, with a search for lower electronic states, 2 runs (84 to 96 atoms): 43 to 47 s each on 16 vCPUs (AMD EPYC).", "rev-vdW-DF2 force constants of an adsorbate by finite differences in the DFT code, 2 runs (96 atoms): 913 to 1,694 s each on 16 vCPUs (Intel Xeon)."]}